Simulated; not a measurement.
{"formula": "Mn2B", "space_group": "I4/mcm", "property": "a calculation that gave no result", "of": {"calculation": "the phonons' Boltzmann equation", "settings": {"functional": "r2SCAN", "temperature": 300, "grain": 100}}, "method": {"name": "the phonons' Boltzmann equation, for the crystal as relaxed in r²SCAN", "program": "dft"}, "notes": ["The remaining notes are on the crystal's structure and ground state.", "r²SCAN can give a metal moments that are too large, or that the real one lacks, and can choose the wrong order."], "caution": "The crystal's structure or ground state is in some doubt; see the notes after the results.", "structure": {"cell": {"a": 5.097, "c": 4.229}, "sites": [["Mn", "8h", 0.1625, 0.6625, 0], ["B", "4a", 0, 0, 0.25]], "relaxed_in": "r²SCAN", "starting_structure": "a measured one from the Crystallography Open Database"}, "ground_state": {"method": "r²SCAN", "program": "dft", "energy_above_hull_meV_per_atom": 40, "magnetic_order": "ferrimagnetic"}, "notes_on_the_results": {"notes": ["The conductivity isn't settled, since in 2 of the first 2 pairs of displaced supercells the electrons settled with other magnetic moments than the crystal's at rest. The supercells have other k-points and another smearing than the ground state, which can change a metal's moments too.", "The remaining notes are on the crystal's structure and ground state.", "In its magnetic order, a distortion strains the crystal by up to 1.0% and shifts atoms by up to 0.01 Å, which is averaged out in the structure that is given."]}, "run_times": {"this_calculation": ["Drawing of randomly displaced supercells: 1 s on 4 vCPUs (AMD EPYC).", "r²SCAN single point, 4 runs (spin-polarised): from 92 s (18 atoms, 96 k-points) to 9.3 min (30 atoms, 60 k-points) on 16 vCPUs (AMD EPYC), summing to 20 min.", "Together these used 5.2 vCPU-hours."]}}